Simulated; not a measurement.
{"property": "core-level binding energies and their shifts (XPS)", "surface": "bare amorphous Al₂O₃", "species": "BCl3 (boron trichloride), adsorbed whole. Its B is bonded to 1 O of the surface; 2 of its Cl are each bonded to 1 Al of the surface. Within the slab 1 Al–O bond opened and 1 Al–O bond formed.", "structure_from": "r²SCAN+rVV10 in our DFT code relaxed it, after a search with a learned potential. It's the lowest structure found in which the adsorbate stays whole, but the search also met a lower product of a reaction. In that functional it lies at -2.11 eV from the clean slab and the free adsorbate.", "series": ["Core levels after adsorption of BCl3 on bare Al₂O₃, changing its form and face", "Core levels after adsorption of BCl3 on amorphous Al₂O₃, changing how the surface is ended"], "slab": "The slab was cut from a glass that the learned potential PET-MAD-S 1.6 quenched from the melt, and that r²SCAN+rVV10 relaxed to zero stress. Its lower part is held, and carries three split water molecules. That potential placed the water, and annealed the slab, and r²SCAN+rVV10 then chose among several forms. Here its cell has 36 Al, 57 O, 6 H, B and 3 Cl in all, on 1.11 nm², which makes 0.90 of the added species per nm². This is one patch of 1.1 nm² of one glass, whose sites differ from each other and from other patches'.", "definition": "A binding energy is the energy that takes one electron out of that atom's core shell, with the other electrons relaxed and the nuclei held, as in the main line of an X-ray photoelectron spectrum (XPS). It counts from the clean face's vacuum level, with the substrate's own lines held where they are on the clean face, as spectra are aligned in practice. A measured spectrum counts from the sample's Fermi level, and so lies several eV lower, so it's the distances between the lines here, the substrate's included, that compare with one. A shift is this line less the other, so that a positive one is a higher binding energy. Its initial-state part is the change in the depth of the shell's Kohn–Sham level without a hole, and its final-state part is the rest, which is negative where the hole is better screened. Satellites, multiplets and vibrations are left out.", "method": "Plane-wave PAW DFT in VASP 6.6.1, in r²SCAN, HSE06 and PBEsol, all on that one structure, with a cutoff of 450 eV, real-space projectors, Gaussian smearing of 0.05 eV, the Γ point, and the Coulomb kernel cut off across the vacuum. The PAW files are Al_GW, O, H, B and Cl_GW. Each energy is the difference of two self-consistent total energies, with and without the hole (ΔSCF). The hole is spherical and has no spin, and the rest of the core is frozen. The runs have no spin. The electron leaves the slab. Our own classical correction turns the thin slab, with a hole in every cell, into a thick solid with one hole. It treats the hole as a charge in a layered dielectric (after Komsa and Pasquarello, Phys. Rev. Lett. 110, 095505, 2013), whose permittivity is the slab's own answer to a field in r²SCAN. With a hole the bands' fillings are held, with few or no empty bands, so VASP's warnings of too few bands and of their order are expected. The energy is minimised until a step gains under 3 meV, or for at most 16 steps (twice, if those still gain over 30), in PBEsol from the ground state's orbitals, and then in each other functional from the last one's. That aims at the state which grows out of the ground state, though where the hole pulls an empty level down, electrons can drift into it. Charges are Bader's, from critic2, and count the hole's own. They're only a rough guide to a shift, since a hole makes its atom's basin swell, and the border between two atoms of one element moves easily. So a species' gain of Bader electrons overstates what the hole draws from the slab, most of all where its atom is bonded to the surface. A bond here is a distance within about 0.4 Å of the sum of two covalent radii.", "scale": "The calculation gives only differences, so each functional is made to match one measured line of each element, which no shift depends on: B 1s at 199.98 eV in BCl3 gas (as given by Beach, 1985); Cl 2p3/2 at 207.39 eV in HCl gas (as given by Beach, 1985); Al 2p3/2 at 72.7 eV from the Fermi level in aluminium (as given by Preobrajenski et al., 2021), with HSE06 made to match r²SCAN on AlCl3 gas instead; O 1s at 539.9 eV in H2O gas (as given by Ozaki et al., 2016). ", "known_errors": "Our lab check was on OH, water and small molecules on oxides, half of them on TiO₂. r²SCAN missed 14 measured shifts between two lines of one element in one sample by 0.30 eV on average, or 11% of their mean size (HSE06 by 0.31 eV and PBEsol by 0.29 eV), and by 1.1 at most, and had the right sign in 14 of the 14 of 0.2 eV or more. It missed 4 distances between lines of unlike elements by 0.34 eV on average, or 0.16% (HSE06 by 0.26 eV and PBEsol by 0.53 eV), and by 0.5 at most. That met our own marks. It had no case like this one, with such a species on this sort of substrate, so these values' errors may be larger. The scale of Al is set in a metallic crystal, and carries over to other materials less well. On such scales r²SCAN's binding energies of gases were off from measurements by -0.1 to +0.1 eV for Sn, -1.2 to -0.3 eV for Ti, -1.1 to -0.3 eV for Cr, +0.3 to +0.4 eV for Fe and +0.2 to +0.9 eV for Co (at most 0.3%), and no other element was tested. A distance between such a line and another element's has that error too, and shifts between like compounds should be surer. On the molecules by which we chose the PAW files, r²SCAN's shifts differed on average from those of all-electron PySCF, whose whole core relaxes, by 0.10 eV for B (3%; 5 molecules; 0.12 eV in the final-state part alone), 0.09 eV for Cl (3%; 7 molecules; 0.03 eV in the final-state part alone), 0.15 eV for Al (6%; 6 molecules; 0.09 eV in the final-state part alone) and 0.03 eV for O (2%; 8 molecules; 0.05 eV in the final-state part alone). In tests on a few insulators and semiconductors, a line moved by 0.03 eV on average and 0.16 at most with the holes twice as far apart, at the same coverage (21 holes, in PBEsol); by 0.03 eV on average and 0.10 at most with a thicker slab (9 holes, in PBEsol); by 0.01 eV on average and 0.08 at most with a finer k-mesh (15 holes, in PBEsol); by 0.03 eV on average and 0.13 at most with a cutoff of 600 eV and exact projectors (9 holes, in r²SCAN). Between our thin slabs of one compound, the distance of the substrate's own lines from each other varies by up to about 0.4 eV (0.7 in SrTiO₃). No shift of a surface species from a free molecule was checked against measurements, and such a one also has the error of the face's vacuum level. The lines are for this coverage, and include the field of the species in the other cells. In three PBEsol tests outside metals, a quarter of the coverage moved a line by 0.14 to 0.37 eV, or 14 to 27% of the species' change to the vacuum level. A line also depends on its structure: bonds 0.02 Å shorter moved one molecule's Hf 4f by 0.22 eV.", "not_calculated": "The lines of 2 further sorts of atom in or beside the species.", "substrate": {"about": "Its own lines are of a hole on one atom near the clean slab's middle, which is only 4 Å under its outermost atoms, moved by their initial-state shifts to the mean of that element's atoms there.", "binding_energy_eV": {"Al 2p3/2": {"r²SCAN": 80.01, "HSE06": 79.96, "PBEsol": 79.77}, "O 1s": {"r²SCAN": 536.87, "HSE06": 536.83, "PBEsol": 536.89}}, "standard_deviation_of_those_atoms'_levels_in_r²SCAN_eV": {"Al": 0.31, "O": 0.49}, "electronic_permittivity_in_the_slab's_middle_in_r²SCAN": 2.8, "change_of_the_vacuum_level_from_the_clean_face's_in_r²SCAN_eV": 0.32}, "lines": [{"line": "B 1s", "atom": "B1", "which_is": "B in BCl3, bonded to 3 Cl, and to O of the surface", "atoms_like_it_with_itself": 1, "bond_lengths_ang": {"Cl": [1.79, 1.94, 1.97], "surface O": [1.43]}, "height_over_the_clean_face's_outermost_heavy_atom_ang": 1.1, "binding_energy_eV": {"r²SCAN": 199.18, "HSE06": 199.13, "PBEsol": 199.15}, "shifts": [{"from": "free BCl3's B bonded to 3 Cl", "eV": {"r²SCAN": -0.8, "HSE06": -0.85, "PBEsol": -0.83}, "initial-state_part_in_r²SCAN_eV": 0.22, "final-state_part_in_r²SCAN_eV": -1.02}], "in_r²SCAN": {"bader_charge_without_and_with_the_hole_e": [2.12, 1.02], "species'_gain_of_bader_electrons_with_the_hole": 0.43, "correction_for_the_hole's_images_already_included_eV": 2.99}}, {"line": "Cl 2p3/2", "atom": "Cl2", "which_is": "Cl in BCl3, bonded to B, and to Al of the surface", "atoms_like_it_with_itself": 2, "bond_lengths_ang": {"B": [1.97], "surface Al": [2.42]}, "height_over_the_clean_face's_outermost_heavy_atom_ang": 1.6, "binding_energy_eV": {"r²SCAN": 205.53, "HSE06": 205.54, "PBEsol": 205.5}, "shifts": [{"from": "free BCl3's Cl bonded to B", "eV": {"r²SCAN": -1.34, "HSE06": -1.35, "PBEsol": -1.36}, "initial-state_part_in_r²SCAN_eV": -0.1, "final-state_part_in_r²SCAN_eV": -1.24}], "in_r²SCAN": {"bader_charge_without_and_with_the_hole_e": [-0.73, 0.0], "species'_gain_of_bader_electrons_with_the_hole": 0.16, "range_of_the_like_atoms'_initial-state_shifts_from_this_one_eV": [0.0, 0.27], "correction_for_the_hole's_images_already_included_eV": 2.99}}, {"line": "Cl 2p3/2", "atom": "Cl3", "which_is": "Cl in BCl3, bonded to B", "atoms_like_it_with_itself": 1, "bond_lengths_ang": {"B": [1.79]}, "height_over_the_clean_face's_outermost_heavy_atom_ang": 2.2, "binding_energy_eV": {"r²SCAN": 205.19, "HSE06": 205.18, "PBEsol": 205.16}, "shifts": [{"from": "free BCl3's Cl bonded to B", "eV": {"r²SCAN": -1.69, "HSE06": -1.71, "PBEsol": -1.71}, "initial-state_part_in_r²SCAN_eV": -0.78, "final-state_part_in_r²SCAN_eV": -0.91}], "in_r²SCAN": {"bader_charge_without_and_with_the_hole_e": [-0.71, 0.05], "species'_gain_of_bader_electrons_with_the_hole": 0.12, "correction_for_the_hole's_images_already_included_eV": 3.09}}, {"line": "Al 2p3/2", "atom": "Al4", "which_is": "surface Al bonded to 4 O, and to Cl of the species", "atoms_like_it_with_itself": 1, "bond_lengths_ang": {"O": [1.77, 1.77, 1.81, 1.91], "species Cl": [2.4]}, "height_over_the_clean_face's_outermost_heavy_atom_ang": -1.0, "binding_energy_eV": {"r²SCAN": 80.94, "HSE06": 80.91, "PBEsol": 80.64}, "shifts": [{"from": "the substrate's own line", "eV": {"r²SCAN": 0.93, "HSE06": 0.95, "PBEsol": 0.87}, "initial-state_part_in_r²SCAN_eV": 0.93, "final-state_part_in_r²SCAN_eV": 0.0}], "in_r²SCAN": {"bader_charge_without_and_with_the_hole_e": [2.48, 2.86], "correction_for_the_hole's_images_already_included_eV": 2.72}}, {"line": "O 1s", "atom": "O5", "which_is": "surface O bonded to 2 Al, and to B of the species", "atoms_like_it_with_itself": 1, "bond_lengths_ang": {"Al": [1.81, 1.9], "species B": [1.43]}, "height_over_the_clean_face's_outermost_heavy_atom_ang": -0.3, "binding_energy_eV": {"r²SCAN": 538.12, "HSE06": 538.09, "PBEsol": 538.14}, "shifts": [{"from": "the substrate's own line", "eV": {"r²SCAN": 1.25, "HSE06": 1.27, "PBEsol": 1.25}, "initial-state_part_in_r²SCAN_eV": 1.12, "final-state_part_in_r²SCAN_eV": 0.13}], "in_r²SCAN": {"bader_charge_without_and_with_the_hole_e": [-1.66, -0.97], "correction_for_the_hole's_images_already_included_eV": 2.84}}, {"line": "Al 2p3/2", "atom": "Al6", "which_is": "surface Al bonded to 3 O, and to Cl of the species", "atoms_like_it_with_itself": 1, "bond_lengths_ang": {"O": [1.68, 1.7, 1.79], "species Cl": [2.42]}, "height_over_the_clean_face's_outermost_heavy_atom_ang": -0.2, "binding_energy_eV": {"r²SCAN": 79.47, "HSE06": 79.45, "PBEsol": 79.3}, "shifts": [{"from": "the substrate's own line", "eV": {"r²SCAN": -0.54, "HSE06": -0.51, "PBEsol": -0.47}, "initial-state_part_in_r²SCAN_eV": -0.8, "final-state_part_in_r²SCAN_eV": 0.26}], "in_r²SCAN": {"bader_charge_without_and_with_the_hole_e": [2.46, 2.85], "correction_for_the_hole's_images_already_included_eV": 2.79}}, {"line": "Al 2p3/2", "atom": "Al7", "which_is": "surface Al bonded to 4 O", "atoms_like_it_with_itself": 1, "bond_lengths_ang": {"O": [1.74, 1.76, 1.78, 1.79]}, "height_over_the_clean_face's_outermost_heavy_atom_ang": -2.4, "binding_energy_eV": {"r²SCAN": 80.22, "HSE06": 80.19, "PBEsol": 79.98}, "shifts": [{"from": "the substrate's own line", "eV": {"r²SCAN": 0.21, "HSE06": 0.22, "PBEsol": 0.21}, "initial-state_part_in_r²SCAN_eV": 0.13, "final-state_part_in_r²SCAN_eV": 0.08}], "in_r²SCAN": {"bader_charge_without_and_with_the_hole_e": [2.48, 2.94], "correction_for_the_hole's_images_already_included_eV": 2.6}}], "agreement_of_the_functionals": {"shifts_whose_sign_they_agree_on": 7, "shifts_whose_sign_they_disagree_on": 0, "their_mean_span": "0.04 eV, or 4% of the shifts' mean size"}, "clean_face's_top_atoms'_binding_energies_in_r²SCAN_eV": ["O bonded to 3 Al, 0.7 Å deep: 536.45", "O bonded to 3 Al, 1.3 Å deep: 537.56", "Al bonded to 4 O, 1.8 Å deep: 80.06", "O bonded to 2 Al, 1.2 Å deep: 535.84", "O bonded to 2 Al, 0.9 Å deep: 536.95", "Al bonded to 5 O, 0.9 Å deep: 79.80", "Al bonded to 5 O, 2.2 Å deep: 80.39", "Al bonded to 3 O, 0.5 Å deep: 79.98"], "structure": {"about": "In Å, with z along the outward normal. The atoms with lines are numbered, and the rest of the species and the slab's nearest atoms follow.", "cell_ang": [[10.363, 0.0, 0.0], [-0.074, 10.699, 0.0], [0.0, 0.0, 23.0]], "atoms": ["B1 0.00 0.00 0.00", "Cl2 1.68 0.92 0.45", "Cl3 -1.30 0.57 1.10", "Al4 -0.03 -1.59 -2.14", "O5 -0.32 0.03 -1.39", "Al6 1.61 2.59 -1.29", "Al7 1.22 0.46 -3.52", "Cl 0.37 -1.89 0.21", "O -0.07 2.68 -1.29", "O 2.79 3.80 -1.47", "O 2.24 1.40 -2.48", "O 1.48 -1.20 -2.98", "O 0.29 -3.31 -2.43", "O 1.31 0.42 -5.30", "O -0.31 1.37 -3.70", "Al -1.15 1.59 -2.11", "O -1.26 -1.48 -3.60", "Al 0.09 1.83 -5.44", "O -2.75 0.47 -2.30", "Al 1.92 -2.92 -3.52", "Al 3.94 1.18 -2.80", "O 1.59 3.08 -4.72", "Al -0.90 -4.26 -3.20", "O 3.97 1.41 -4.59", "Al -0.74 -2.32 -5.17", "Al 4.21 4.13 -2.37", "Al -2.96 -0.97 -3.29", "Al 2.48 -0.18 -6.43", "O 0.94 -2.81 -5.04", "O 4.47 -0.35 -2.34"]}, "run_times": ["the ground state of a slab in VASP, in PBEsol and then r²SCAN and then HSE06, with its answer to a field (103 atoms): 542 s on 16 vCPUs (AMD EPYC).", "a core hole of a slab in VASP, in PBEsol and then r²SCAN and then HSE06, 7 runs (103 atoms): 319 to 481 s each on 16 vCPUs (AMD EPYC, Intel Xeon)."]}